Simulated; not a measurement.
{"formula": "LiSc2I6", "space_group": "P-1", "property": "effective masses", "method": {"name": "r²SCAN+rVV10 without spin–orbit coupling or phonons, as the bare bands' conductivity masses, averaged over each edge's carriers at 300 K", "program": "The DFT code and BoltzTraP2 26.3.1", "known_error": "We have no test on magnets or on bands as narrow as its holes', whose masses depend strongly on the functional, and whose real carriers often hop as small polarons."}, "notes": ["A carrier's mass is the harmonic mean over directions.", "The distance to the next band is the least at one k-point, among the states within 0.1 eV of the edge.", "The moments are held in their order, which a real crystal may have lost at 300 K. Another order, even of nearly the same energy, can halve or double a heavy mass.", "Values are capped at 50 mₑ. A heavier mass is only rough, and the interpolation's noise can make it far too light.", "The remaining notes are on the crystal's structure and ground state.", "Without a U, the gap in r²SCAN+rVV10 of a compound with moments on an open d shell can be several times too narrow.", "r²SCAN+rVV10 can choose the wrong magnetic order, or give one to a crystal that really has none."], "caution": "Some of these results are doubtful; see the notes after them.", "structure": {"cell": {"a": 7.373, "b": 8.151, "c": 11.091, "alpha": 79.44, "beta": 77.43, "gamma": 73.9}, "sites": [["Li", "2i", 0.0053, 0.2516, 0.4918], ["Sc", "2i", 0.0013, 0.0614, 0.1806], ["Sc", "2i", 0.0024, 0.5976, 0.1759], ["I", "2i", 0.2313, 0.5909, 0.9169], ["I", "2i", 0.2402, 0.4151, 0.59], ["I", "2i", 0.2424, 0.9196, 0.5874], ["I", "2i", 0.2466, 0.0801, 0.9227], ["I", "2i", 0.2479, 0.2528, 0.2415], ["I", "2i", 0.2675, 0.7443, 0.2491]], "relaxed_in": "r²SCAN+rVV10", "starting_structure": "a calculated one from the Alexandria database"}, "values": {"electron_mass_mₑ": 1.7, "electron_masses_by_direction_mₑ": {"at 15° from the normal to the ab plane": 1.1, "at 20° from [1−10]": 1.9, "at 18° from a": 3.5}, "electron_mass_within_layers_mₑ": 1.5, "electron_density_of_states_mass_mₑ": 2.4, "effective_density_of_conduction_states_at_300_K_per_cm3": 9.1e+19, "distance_to_the_next_conduction_band_of_its_spin_eV": 0.04, "hole_mass_mₑ": 13, "hole_masses_by_direction_mₑ": {"at 7° from b": 4.9, "at 10° from a": 42, "at 5° from the normal to the ab plane": "over 50"}, "hole_mass_within_layers_mₑ": 9.6, "hole_density_of_states_mass_mₑ": 7.6, "effective_density_of_valence_states_at_300_K_per_cm3": 5.3e+20, "distance_to_the_next_valence_band_of_its_spin_eV": 0.15}, "ground_state": {"method": "r²SCAN+rVV10", "program": "dft", "energy_above_hull_meV_per_atom": 17, "magnetic_order": "antiferromagnetic"}, "notes_on_the_results": {"notes": ["Holes: 4.88 mₑ at 7° from b, 42.5 at 10° from a and 160 at 5° from the normal to the ab plane, with a harmonic mean of 12.8. Within the layers the mass runs from 4.95 mₑ at 2° from b to 140 at 8° from c, with a harmonic mean of 9.55, or 9.01 with the heavier counted as 50. Their density-of-states mass, with all bands and valleys, is 7.61 mₑ. At the edge's own wavevector, the next band of its spin lies 0.17 eV lower. Among the states within 0.1 eV of the edge, that vertical distance falls to about 0.15 eV.", "The gap of these bands, 0.43 eV, is well under HSE06's, 1.08, so their edges may be other states than the real ones, or have other shapes.", "The magnetic cell is twice as large as the crystal's primitive cell. That folds the bands, so the next band can be the same one, brought from another wavevector.", "The remaining notes are on the crystal's structure and ground state.", "The crystal's relaxation began in space group C2/m with 9 atoms in the primitive cell, and didn't keep that symmetry.", "The crystal lies 17 meV per atom above another structure of this formula, one built by analogy with a form of NaSc₂I₆, in space group P31c.", "The pattern of the opposed spins is in doubt, since the order that was lowest in rougher runs seems to lack a change of structure by which the ground state gained.", "The ground state's band edges weren't searched for again with spin–orbit coupling, so its gap with that may be too wide."]}, "run_times": {"this_property": ["r²SCAN+rVV10 single point with band energies, 5 runs (36 atoms, 72 k-points, spin-polarised): from 2.7 min (bands at 31 k-points) to 15 min (bands at 272 k-points) on 16 vCPUs (Intel Xeon), summing to 53 min.", "BoltzTraP2, band interpolation and Boltzmann transport (36 atoms, 18 bands, 516 irreducible k-points): 4 s on 4 vCPUs (AMD EPYC).", "Together these used 14 vCPU-hours."]}}